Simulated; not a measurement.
{"fragment": "SiCl", "formula": "SiCl", "covered_by": "SiCl*, 10 in the cell, or 9.6 a nm²", "face": "δ-Ni₂Si(100)", "about": "Part of a network of reactions for the thermal atomic layer deposition of Ni2Si on itself. The slab was cut from the crystal at rev-vdW-DF2's lattice (a = 5.016, b = 3.715, c = 7.040 Å), and is 6.9 Å thick, with its lowest 44% of atoms held and Ni outermost. In rev-vdW-DF2 it had the lowest surface energy, by only 1 to 3%, of 57 endings of 9 low-index faces that aren't polar, each in its smallest cell, at chemical potentials midway between those of the film's equilibria with its two neighbouring solids. In rev-vdW-DF2's tests of this slab with Cl, CO and an adatom, a finer k-mesh than the energies' moved an energy of adsorption by up to 0.007 eV (0.5%), a wider cell (where the site was the same) by 0.009 eV (0.7%), and more held layers by 0.07 eV (5.0%), where the percentages are of those energies' mean size. The film is taken to be this form of the crystal, though it may grow in another, or be amorphous.", "method": "Plane-wave PAW DFT in our DFT code. rev-vdW-DF2 made the structures and vibrations, from starts that learned potentials proposed, and r²SCAN+rVV10, optB88-vdW and RPBE are single points on those structures. optB88-vdW is close kin to rev-vdW-DF2, so their agreement shows little. RPBE has no dispersion, so it binds large fragments too weakly, to the slab and to each other. A star marks what is adsorbed. Energies are electronic, with no zero-point energy unless they say so. PET-MAD ran with D3 dispersion. The slab is Ni48Si24, with its lowest 32 atoms held, in a cell of 1.05 nm² by 25 Å, with a dipole correction. Its k-mesh is 2×2 shifted for structures and 3×3 for energies, which are extrapolated from a Gaussian smearing of 0.2 eV. Each energy had a search for lower electronic states. rev-vdW-DF2's also tested for a magnet, and the other methods have spin only where it found one. In a bond or a structure the slab's atoms are marked (s) and the layer's (l), and z is from the slab's highest atom under the layer alone. Atoms count as bonded within 1.22 times the sum of their covalent radii plus 0.1 Å, and hollows of different stacking aren't told apart. Wavenumbers are with the slab held still, so by the reduced mass the stretch of a bond to one of its atoms is too low, by up to about half where that atom is much the lighter. The layer is held still too, so the stretch of a heavy atom's bond to one of its light atoms can be several times too low. The layer's copies are spectators, and whatever the equation names is added to them. Every structure has that same count, which stay whole on the slab but are arranged anew, and its energy is taken against the layer alone, as its own search arranged it, which needn't be the lowest way. What is added can squeeze the spectators into the rest of a small cell, which can cost more than on a wide face at this coverage. Only a metal atom that is added, bare or in a complex, may bond to spectators, and not if one of its ligands is their like. Any other bond to one counts as another species, and so as another step. Whether such a layer would form, or last at a process's temperature, isn't tested here.", "the_layer_alone_in_rev-vdW-DF2": {"copies_by_their_bonds": {"Si to 2 Ni": 4, "Si to 3 Ni and 1 Si": 4, "Si to 3 Ni and 3 Si": 2}, "contacts_of_bonding_length_between_copies": {"Si–Si": 8, "Cl–Si": 2}}, "known_errors": ["Against 9 binding energies of H, O and small molecules on Ru, Rh and Ir, derived from measurements, the mean absolute error was 0.33 eV (29% of the mean size) in rev-vdW-DF2, 0.49 (43%) in r²SCAN+rVV10, 0.33 (29%) in optB88-vdW and 0.29 (25%) in RPBE. In rev-vdW-DF2, all of them were too strong. RPBE's error is mostly that of NH₃ and two alkanes, which it binds too weakly or not at all. In rev-vdW-DF2, 7 differences between them of over 0.2 eV (0.61 on average) were 25% off, and 100% had the right sign. So rev-vdW-DF2 missed our pass mark (0.2 eV and 25%, with differences under 50% off and 85% right in sign). Trends between faces are barely tested. No measured case had a halogen, a precursor or a large ligand, or was on Mo or a compound.", "That check is of clean faces. Among spectators only two values were checked, water's binding among O on Ru and CO's barrier to burning among O on Rh (with 0.44 of a layer, against the measured 0.5), and the mean absolute error was 0.18 eV (20% of the mean size) in rev-vdW-DF2, 0.33 (37%) in r²SCAN+rVV10, 0.18 (21%) in optB88-vdW and 0.27 (30%) in RPBE. These are too few for a pass.", "A lower arrangement may exist. A fragment that is no step's reactant has seldom had such a start.", "Of 161 random states and tops on covered faces, a search twice as long from another seed found one lower by over 0.1 eV for 29 (18%), by 1.12 eV at most, and only a higher one for 25. It found one for 1 of the 2 that had none.", "In 14 random cases with no spin in the narrower cells, VASP's r²SCAN+rVV10 gave the saddles' heights over their two ends within 0.008 eV of this program's on average (1.0% of their mean size), and 0.04 eV at worst."], "search": "The learned potential PET-MAD relaxed 64 starts, and then 32 changes to the lowest. One more had DFT's state on the clean face, held while the spectators settled. Some were set aside, as a spectator broke up (51 starts); it bonded to a spectator (11 starts); one of the slab's atoms left its site (1 start). Another learned potential relaxed the lowest again. DFT relaxed 6 of the proposed structures.", "reaction": "SiH4(g) + HCl(g) → SiCl* + 2.5 H2(g)", "its_energy_eV": {"covered": {"rev-vdW-DF2": 1.17, "r²SCAN+rVV10": 1.17, "optB88-vdW": 1.26, "RPBE": 2.38, "range": "1.21 eV, 81% of their mean size (0.09 eV without RPBE)", "signs": "agree"}, "clean": {"rev-vdW-DF2": -1.74, "r²SCAN+rVV10": -1.72, "optB88-vdW": -1.66, "RPBE": -1.42}}, "rise_from_the_clean_face_eV": {"rev-vdW-DF2": 2.92, "r²SCAN+rVV10": 2.88, "optB88-vdW": 2.92, "RPBE": 3.81, "range": "0.93 eV, 30% of their mean size (0.04 eV without RPBE)", "signs": "agree"}, "in_rev-vdW-DF2": {"bonded": "Si to 3 Ni and 2 Si", "bonded_on_the_clean_face": "Si to 4 Ni and 1 Si", "bonds_to_the_slab_Å": {"Si1–Ni(s)": [2.16, 2.25, 2.44], "Si1–Si(s)": [2.79, 2.92]}, "own_bonds_Å": {"Si1–Cl2": 2.06}, "bader_charge_e": 0.41, "bader_charges_e": {"Si1": 1.13, "Cl2": -0.71}, "work_function_eV": {"the_layer_alone": 5.68, "with_it": 5.49}, "wavenumbers_cm-1": "63 159 178 210 348 535", "to_the_nearest_spectators_Å": ["Cl2–Cl(l) 3.19", "Cl2–Cl(l) 3.30", "Si1–Si(l) 3.39"], "structure_Å": "Si1 0.00 0.00 0.86; Cl2 -1.23 -0.87 2.26; Ni(s) -0.09 -0.38 -1.55; Si(s) 1.44 1.33 -1.12; Si(s) -2.29 -0.05 -0.96; Ni(s) 1.79 -1.09 0.05; Ni(s) -0.80 1.73 -0.16; Cl(l) -4.05 -1.72 3.47; Cl(l) -3.88 1.07 2.02; Si(l) -1.78 2.80 1.56"}, "doubts": ["Some of these results are doubtful; see the notes after them."], "notes_on_the_results": {"doubts": ["SiCl*, with the layer, moves an atom of the slab by about 1.22 Å, so it doesn't simply lie on the face as that was cut.", "In rev-vdW-DF2 1 of 6 starts of SiCl* didn't stay as they were. The lowest of those bonded to a spectator, or changed or pushed off one, 0.83 eV below the given state, which may be short-lived."]}, "run_times": ["a search for a fragment's layers with the learned potential PET-MAD (100 atoms): 3,895 s on 16 vCPUs (AMD EPYC).", "anneals by molecular dynamics, and relaxations with a learned potential, and not DFT, 2 runs (92 to 94 atoms): 96 to 109 s each on one shared H100.", "relaxations with a learned potential, and not DFT, 3 runs (92 to 94 atoms): 1 to 2 s each on one shared H100.", "rev-vdW-DF2 relaxation of a slab in our DFT code, 15 runs (92 to 94 atoms): 54 to 323 s each on 16 vCPUs (AMD EPYC, Intel Xeon).", "rev-vdW-DF2 single point on a slab in our DFT code, with a search for lower electronic states, 4 runs (92 to 94 atoms): 39 to 597 s each on 16 vCPUs (AMD EPYC, Intel Xeon).", "a search for a fragment's poses with the learned potential PET-MAD (74 atoms): 300 s on 16 vCPUs (AMD EPYC).", "a search for a fragment's poses among spectators with the learned potential PET-MAD (94 atoms): 359 s on 16 vCPUs (AMD EPYC).", "a search for spectators' places around a held fragment with the learned potential PET-MAD (94 atoms): 297 s on 16 vCPUs (Intel Xeon).", "r²SCAN+rVV10 single point on a slab in our DFT code, with a search for lower electronic states, 2 runs (92 to 94 atoms): 159 to 184 s each on 16 vCPUs (AMD EPYC).", "optB88-vdW single point on a slab in our DFT code, with a search for lower electronic states, 2 runs (92 to 94 atoms): 92 to 110 s each on 16 vCPUs (AMD EPYC, Intel Xeon).", "RPBE single point on a slab in our DFT code, with a search for lower electronic states, 2 runs (92 to 94 atoms): 55 to 107 s each on 16 vCPUs (AMD EPYC, Intel Xeon).", "rev-vdW-DF2 force constants of an adsorbate by finite differences in our DFT code (94 atoms): 304 s on 16 vCPUs (Intel Xeon)."]}